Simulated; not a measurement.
{"step": "SiH3F* → SiH2F* + H*", "face": "Ir(100)", "about": "Part of a network of reactions for the thermal atomic layer deposition of Ir on itself. The slab was cut from the crystal at rev-vdW-DF2's lattice (a = 3.859 Å), and is 7.7 Å thick, with its lowest 60% of atoms held. In rev-vdW-DF2 its surface energy is 22% above that of the lowest face that was tried, (111). In rev-vdW-DF2's tests of this slab with Cl, CO and an adatom, a finer k-mesh than the energies' moved an energy of adsorption by up to 0.009 eV (0.5%), a wider cell (where the site was the same) by 0.02 eV (0.9%), and more held layers by 0.06 eV (3.3%), where the percentages are of those energies' mean size. This face is as it was cut. A real clean Ir(100) takes on a denser, nearly hexagonal top layer, which many adsorbates undo, and which wasn't calculated.", "method": "Plane-wave PAW DFT in our DFT code. rev-vdW-DF2 made the structures and vibrations, from starts that learned potentials proposed, and r²SCAN+rVV10, optB88-vdW and RPBE are single points on those structures. optB88-vdW is close kin to rev-vdW-DF2, so their agreement shows little, and RPBE has no dispersion, so it binds large fragments too weakly. A star marks what is adsorbed. Each fragment is alone in its cell on a clean face, where a film that grows is crowded and rough. Energies are electronic, with no zero-point energy unless they say so. The slab is Ir80, with its lowest 48 atoms held, in a cell of 1.19 nm² by 25 Å, with a dipole correction. Its k-mesh is 2×2 shifted for structures and 3×3 shifted for energies, which are extrapolated from a Gaussian smearing of 0.2 eV. Each energy had a search for lower electronic states. rev-vdW-DF2's also tested for a magnet, and the other methods have spin only where it found one. Wavenumbers are with the slab held still, so by the reduced mass the stretch of a bond to one of its atoms is too low, by up to about half where that atom is much the lighter. Reactants and products are each at their lowest found, and apart, from runs that aren't among those timed here. For a metal complex that any cycle doses, a whole silane, H2, O2, O3 and N2O, that is only among the forms in which it lands from the gas. Free molecules and solids were relaxed in rev-vdW-DF2 too, in cells and meshes of their own, and each method has one cutoff for them and the slab. Atoms count as bonded within 1.22 times the sum of their covalent radii plus 0.1 Å, and hollows of different stacking aren't told apart.", "search": "The learned potential PET-MAD began 18 scans and 40 guesses with the bonds half made, and refined the lowest, which it also tried at 24 other places. Another learned potential climbed from 32 copies of the lowest tops. DFT tried 1 of the lowest paths, and a lower one may exist. Moves between sites and conformers are taken to be faster than the step. One calculator jumped between all these structures, which is the likely cause of any warning on its trajectory's energy.", "known_errors": ["Against 15 barriers of small molecules on Ru, Rh, Ir and NiAl, derived from measurements (three are those of functionals that match molecular beams, one of them RPBE), the mean absolute error was 0.41 eV (46% of the mean size) in rev-vdW-DF2, 0.50 (55%) in r²SCAN+rVV10, 0.35 (39%) in optB88-vdW and 0.16 (18%) in RPBE. On average rev-vdW-DF2 put the 7 from the gas 0.56 eV (77%) too low, the 5 splittings on the surface 0.29 eV (31%) too low and the 3 recombinations 0.28 eV (22%) too high. In rev-vdW-DF2, 29 differences between them of over 0.2 eV (0.87 on average) were 58% off, and 86% had the right sign. So rev-vdW-DF2 missed our pass mark (0.2 eV and 25%, with differences under 50% off and 85% right in sign). RPBE met it. Trends between faces are barely tested. No measured case had a halogen, a precursor or a large ligand, or was on Mo or a silicide.", "A random 162 steps were searched again on PET-MAD alone, about three times as hard and from another seed. In rev-vdW-DF2 its top was over 0.1 eV lower (about 14% of a typical barrier) in 24, and that much higher in 11. Only 10 of the lower ones were converged saddles that lead to the products, and those were at most 0.5 eV lower.", "As a test of the program alone, VASP made r²SCAN+rVV10 single points on the same structures for 1099 steps of smaller fragments without spin. Its barriers differed from our DFT code's by a mean 0.004 eV (0.6% of their mean size), and by at most 0.03."], "outcome": "On the lowest proposed path DFT found no saddle, and its start relaxed straight to the products. The top is no stationary point: DFT relaxed it with its reacting coordinates held where PET-MAD's path was highest, and with springs on any other bond within the adsorbate that was about to part.", "in_rev-vdW-DF2": {"apart": {"H*": "H to 2 Ir"}, "along_the_path": {"top": {"eV_against_the_top_on_the_structures_mesh": 0.0, "parting_Si2–H3_Å": 1.79, "bonded": "Si to 1 Ir; H to 1 Ir"}, "after": {"eV_against_the_top_on_the_structures_mesh": -1.93, "parting_Si2–H3_Å": 2.86, "bonded": "Si to 2 Ir; H to 2 Ir (×2)"}}, "at_the_top": {"bonds_to_the_slab_Å": {"Si2–Ir(s)": [2.37], "H3–Ir(s)": [1.66]}, "own_bonds_Å": {"F1–Si2": 1.64, "Si2–H3": 1.79, "Si2–H4": 1.5, "Si2–H5": 1.48}, "bader_charge_e": 0.31, "bader_charges_e": {"F1": -0.86, "Si2": 2.65, "H3": -0.2, "H4": -0.64, "H5": -0.65}, "work_function_eV": {"clean": 5.81, "with_it": 5.79}, "d_band_centre_of_the_bonded_atoms_when_clean_eV": -2.02, "largest_move_of_a_slab_atom_Å": 0.14, "wavenumbers_cm-1": "135i 23 38 159 177 297 486 732 734 845 904 921 1787 2133 2190", "structure_Å": "F1 0.00 0.00 2.76; Si2 -1.61 0.10 2.46; H3 -3.07 -0.02 1.42; H4 -2.18 -1.00 3.30; H5 -2.03 1.41 3.01; Ir(s) -2.02 -0.04 0.13"}}, "notes": ["SiH3F* has no energy, as it relaxed to SiHF* + 2 H*.", "SiH2F* has no energy, as it relaxed to SiF* + 2 H*.", "Past the top further bonds part, to give SiHF* + 2 H*, so the path doesn't end at the equation's products, and any backward rate follows only from detailed balance."], "doubts": ["Some of these results are doubtful; see the notes after them."], "notes_on_the_results": {"doubts": ["On PET-MAD the molecule broke as it landed in 39 of 40 tries, so it probably also has a faster way to split than this one."]}, "run_times": ["a search for a fragment's poses with the learned potential PET-MAD (85 atoms): 409 s on 16 vCPUs (Intel Xeon).", "a search for a step's saddles with the learned potential PET-MAD (85 atoms): 1,097 s on 16 vCPUs (AMD EPYC).", "rev-vdW-DF2 search for a saddle and its ends in our DFT code, with the learned potential PET-MAD choosing the steps (85 atoms): 1,657 s on 16 vCPUs (AMD EPYC).", "rev-vdW-DF2 relaxation of a slab in our DFT code (80 atoms): 58 s on 16 vCPUs (Intel Xeon).", "rev-vdW-DF2 single point on a slab in our DFT code, with a search for lower electronic states, 3 runs (80 to 85 atoms): 29 to 907 s each on 16 vCPUs (AMD EPYC, Intel Xeon).", "r²SCAN+rVV10 single point on a slab in our DFT code, with a search for lower electronic states, 2 runs (80 to 85 atoms): 193 to 268 s each on 16 vCPUs (AMD EPYC).", "optB88-vdW single point on a slab in our DFT code, with a search for lower electronic states, 2 runs (80 to 85 atoms): 49 to 87 s each on 16 vCPUs (AMD EPYC, Intel Xeon).", "RPBE single point on a slab in our DFT code, with a search for lower electronic states, 2 runs (80 to 85 atoms): 56 to 178 s each on 16 vCPUs (AMD EPYC, Intel Xeon).", "searches for saddles and their ends with a learned potential, and not DFT (85 atoms): 42 s on one shared H100.", "rev-vdW-DF2 relaxation of a held top in our DFT code, with the learned potential PET-MAD choosing the steps (85 atoms): 109 s on 16 vCPUs (AMD EPYC).", "rev-vdW-DF2 force constants of an adsorbate by finite differences in our DFT code (85 atoms): 713 s on 16 vCPUs (Intel Xeon)."]}